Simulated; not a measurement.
{"formula": "CsY(SeO4)2", "space_group": "P-3m1", "property": "point defect", "of": {"defect": "Y on Cs's site"}, "method": {"name": "r²SCAN supercell at one k-point, searched from several starting structures in PBEsol, corrected for its size, and set against HSE06's band edges", "program": "VASP 6.6.1, with our DFT code for the band edges and the permittivity, and pydefect 0.10.1 for the correction"}, "notes": ["Charges from +2 to 0 were calculated, in a supercell of 48 atoms whose images lie 10.3 Å apart. There, at one mean-value k-point, away from Γ, VASP relaxed eight defect structures with PBEsol, and then, with r²SCAN, the best at each charge that the defect held. A relaxation stops, often at its first step in the second functional, once it is predicted to gain under 4 meV more in the first or 8 meV in the second, and that gain is counted. One that runs out of steps may have up to 50 meV left. The size correction (after Kumagai and Oba) uses a static permittivity of 5.4 to 6.9 by axis.", "The remaining notes are on the crystal's structure and ground state.", "The gap in r²SCAN is typically 20 to 30% too narrow, by our tests."], "caution": "Some of these results are doubtful; see the notes after them.", "structure": {"cell": {"a": 5.701, "c": 8.629}, "sites": [["Cs", "1a", 0, 0, 0], ["Y", "1b", 0, 0, 0.5], ["Se", "2d", "1/3", "2/3", 0.2735], ["O", "2d", "1/3", "2/3", 0.0866], ["O", "6i", 0.1773, 0.8227, 0.3408]], "relaxed_in": "r²SCAN", "starting_structure": "a calculated one from the Open Quantum Materials Database"}, "values": {"stable_charges": null, "transition_levels": null, "formation_energy_with_fermi_level_at_valence_band_top_eV": null, "formation_energy_with_fermi_level_in_mid_gap_eV": null}, "ground_state": {"method": "r²SCAN", "program": "our DFT code", "energy_above_hull_meV_per_atom": 9, "magnetic_order": "none"}, "notes_on_the_results": {"notes": ["The perfect crystal gains by a distortion that a defect or a carrier set off in another calculation, so it is probably unstable at 0 K, and these numbers are for the undistorted form.", "The band edges are HSE06's, by our DFT code, 6.2 eV apart. Aligned by the mean electrostatic potential, HSE06's valence-band top lies 0.85 eV below r²SCAN's, and its conduction-band bottom 0.44 eV above r²SCAN's, whose gap is 4.86 eV with the supercell's settings. Unless it is said below, a deep level stays put while those edges move, so its depth changes by that edge's shift.", "The defect's levels aren't settled, since at a charge of +2 and 0 the whole cell rearranged. Started from the same rearrangement, the perfect supercell gains nothing that matters in PBEsol, so the rearrangement is the defect's own, and reaches too far for this cell.", "These further numbers aren't settled. States at a charge of +2 and 0 aren't counted, since the whole cell rearranged. If they are counted, then by r²SCAN's own states, at +2 and 0, (+2/0) lies 3.03 eV above the valence-band top. The formation energy in mid-gap is then 2.58 eV, under the conditions of growth that favour the defect most.", "The remaining notes are on the crystal's structure and ground state.", "The crystal lies 9 meV per atom above another structure of this formula, one from Alexandria in space group P-3."], "on_the_method": {"known_error": "This sort of defect wasn't checked systematically, but donors' levels deeper than 0.1 eV were 0.4 eV from measured ones on average, and anion vacancies' 0.6 eV; formation energies were 0.5 eV off for Schottky and Frenkel pairs, nearly all in halides, and a like calculation of neutral oxygen vacancies was 0.8 eV off."}}, "run_times": {"this_property": ["Our DFT code, r²SCAN single point (12 atoms, 48 k-points): 8 s on 4 vCPUs (Intel Xeon).", "Our DFT code, HSE06 single point with band energies (12 atoms, 36 k-points, bands at 2 k-points): 37 s on 16 vCPUs (Intel Xeon).", "Our DFT code, r²SCAN single point with band energies (12 atoms, 100 k-points, bands at 4 k-points): 11 s on 4 vCPUs (Intel Xeon).", "Our DFT code, r²SCAN DFPT Γ-point phonons, permittivity and Born charges with their ground state (12 atoms, 48 k-points, further k-points of its own for the field's response): 26 s on 16 vCPUs (Intel Xeon).", "pydefect, finite-size charge corrections, 6 runs: 2 to 3 s each on 4 vCPUs, summing to 14 s.", "Its runs, timed or not, include those on the perfect crystal, and any on an element, but not those behind its hull of competing phases."]}}